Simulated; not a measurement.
{"material": "amorphous Si₀.₇Sr₀.₃O₁.₇ on InAs", "family": "amorphous insulators on silicon, germanium and other cubic channels", "design": {"channel": "InAs", "host": "Si", "guest": "Sr", "share": 0.3, "nitrogen": 0}, "what": "one periodic stack of amorphous Si₀.₇Sr₀.₃O₁.₇ and InAs(001), with two interfaces", "formula": "In48Sr18As40O114Si42", "method": "A stack is periodic, with two abrupt interfaces on InAs(001), and has no native oxide, interlayer, hydrogen or fixed charge. Both of the channel's faces end in In. The insulator has just enough extra anions to take the electrons of the faces' cut bonds. The insulator was melted and quenched between the faces by the learned potential PET-MAD, with every mass set to 25 u, under restraints that keep the channel whole, its back bonds free of anions, the anions apart and the film unpolarised. Then r²SCAN relaxed it for up to about eight steps at one k-point, with the channel's inner planes held, and lined up the two sides by the potentials at their atoms. The insulator's edges are medians over 6 cells of the glass alone, which PET-MAD quenched and r²SCAN relaxed. They are from PBE0 with 1/ε∞ of exact exchange, in one snapshot of PET-MAD's zero-point and 300 K vibrations. The channel's edges are HSE06's at r²SCAN's lattice, with the valence edge raised as spin–orbit coupling raises r²SCAN's. The code is our DFT code, but for the channel's lattice and spin–orbit shift and the glass's ε∞, which are VASP's.", "check_against_measurements": {"summary": "This method failed its check, against internal photoemission from one group on 12 channels and photoemission from seven groups on silicon. Between channels, a change in the insulator's conduction edge over the channel's valence edge was 0.68 eV off (root mean square), where 0.5 was allowed and predicting no change gives 0.70. A change of insulator was 0.69 eV off for electrons, against 0.64, and 0.87 for holes, against 0.92. Without silica, both were about twice as far off as predicting no change. Against internal photoemission, the conduction edges of insulators other than silica lay 0.5 eV too low on silicon, on average, and 0.5 eV too high on germanium. Barriers for holes were 0.7 eV too high on average, and Al₂O₃'s and HfO₂'s on silicon 0.9 to 2.3 eV too high. Nine of the alloy channels weren't compared, SiGe among them. The channel's gap, which the barrier for electrons subtracts, is unchecked, as are the density, the permittivity and the bonds.", "properties": {}}, "caveats": ["The potential feels no long-range field, and it sets where the ions near the interface end up, and so the interface's dipole. Melting eight pairs again in r²SCAN moved their mean barriers by up to 0.7 eV, and the standard errors leave that out.", "A stack has a gap if r²SCAN gives it over 0.3 eV at its one k-point. The others are averaged in, and the mean is unsound if they are the majority.", "By our own rule, a cell is partly crystallised if its cations' strongest Bragg peak is over half a perfect crystal's. Glassy ones have 0.15 to 0.4 of it, and some lie between.", "The hybrid's gaps of these glasses can miss those of real films by about 2 eV either way. Silica's is 9.9 eV against a measured 8.9 (Afanas'ev and Stesmans, 2000)."], "this_stack": {"electron_barrier_ev": 3.558, "hole_barrier_ev": 4.129, "r2scan_gap_at_one_k_point_ev": 1.305}, "mean_of_all_stacks": {"electron_barrier_ev": 4.005, "hole_barrier_ev": 3.683, "percent_with_a_gap": 100.0}, "partly_crystallised": false, "strongest_bragg_peak_of_the_cations": 0.165, "mean_atom_of_the_channel_faces": {"bonds_to_insulator_anions": 2.125, "bonds_to_insulator_cations": 0.125, "bonds_along_the_face": 0.0, "share_with_under_four_bonds": 0.0}, "largest_force_left_ev_angstrom": 0.061, "quench_ps": 13.8, "structure_from_learned_potential": {"lattice_angstrom": [[12.219, 0.0, 0.0], [0.0, 12.219, 0.0], [0.0, 0.0, 35.709]], "sites_fractional": [["In", 0.0037, 0.0231, 0.4286], ["In", 0.3056, 0.2659, 0.4309], ["In", 0.9975, 0.4905, 0.4208], ["In", 0.2437, 0.7822, 0.4351], ["In", 0.4682, 0.998, 0.4178], ["In", 0.7869, 0.3009, 0.4289], ["In", 0.4971, 0.5063, 0.4293], ["In", 0.7429, 0.7727, 0.4178], ["As", 0.1408, 0.365, 0.388], ["As", 0.3666, 0.1361, 0.3764], ["As", 0.1125, 0.8779, 0.3865], ["As", 0.3692, 0.6423, 0.3921], ["As", 0.6294, 0.3867, 0.3864], ["As", 0.8767, 0.1442, 0.3862], ["As", 0.6078, 0.883, 0.3777], ["As", 0.8696, 0.6287, 0.3837], ["In", 0.0088, 0.2543, 0.3424], ["In", 0.2409, 0.995, 0.3416], ["In", 0.9991, 0.7488, 0.3419], ["In", 0.2516, 0.5039, 0.3453], ["In", 0.5097, 0.2571, 0.3415], ["In", 0.7536, 0.0095, 0.3433], ["In", 0.4918, 0.7433, 0.341], ["In", 0.7498, 0.5026, 0.341], ["As", 0.125, 0.125, 0.2994], ["As", 0.375, 0.375, 0.2994], ["As", 0.125, 0.625, 0.2994], ["As", 0.375, 0.875, 0.2994], ["As", 0.625, 0.125, 0.2994], ["As", 0.875, 0.375, 0.2994], ["As", 0.625, 0.625, 0.2994], ["As", 0.875, 0.875, 0.2994], ["In", 0.0, 0.0, 0.2566], ["In", 0.25, 0.25, 0.2566], ["In", 0.0, 0.5, 0.2566], ["In", 0.25, 0.75, 0.2566], ["In", 0.5, 0.0, 0.2566], ["In", 0.75, 0.25, 0.2566], ["In", 0.5, 0.5, 0.2566], ["In", 0.75, 0.75, 0.2566], ["As", 0.125, 0.375, 0.2139], ["As", 0.375, 0.125, 0.2139], ["As", 0.125, 0.875, 0.2139], ["As", 0.375, 0.625, 0.2139], ["As", 0.625, 0.375, 0.2139], ["As", 0.875, 0.125, 0.2139], ["As", 0.625, 0.875, 0.2139], ["As", 0.875, 0.625, 0.2139], ["In", 0.0, 0.25, 0.1711], ["In", 0.25, 0.0, 0.1711], ["In", 0.0, 0.75, 0.1711], ["In", 0.25, 0.5, 0.1711], ["In", 0.5, 0.25, 0.1711], ["In", 0.75, 0.0, 0.1711], ["In", 0.5, 0.75, 0.1711], ["In", 0.75, 0.5, 0.1711], ["As", 0.125, 0.125, 0.1283], ["As", 0.375, 0.375, 0.1283], ["As", 0.125, 0.625, 0.1283], ["As", 0.375, 0.875, 0.1283], ["As", 0.625, 0.125, 0.1283], ["As", 0.875, 0.375, 0.1283], ["As", 0.625, 0.625, 0.1283], ["As", 0.875, 0.875, 0.1283], ["In", 0.0044, 0.9999, 0.086], ["In", 0.2544, 0.2441, 0.087], ["In", 0.9981, 0.5025, 0.0859], ["In", 0.2548, 0.7459, 0.0869], ["In", 0.5097, 0.995, 0.086], ["In", 0.7508, 0.2468, 0.085], ["In", 0.5011, 0.5016, 0.084], ["In", 0.7562, 0.7429, 0.0847], ["As", 0.1194, 0.3639, 0.0481], ["As", 0.3806, 0.1199, 0.0462], ["As", 0.1384, 0.8775, 0.0451], ["As", 0.3757, 0.6296, 0.0411], ["As", 0.6275, 0.3741, 0.0413], ["As", 0.8763, 0.1178, 0.0433], ["As", 0.6339, 0.8702, 0.0432], ["As", 0.888, 0.6282, 0.0389], ["In", 0.9836, 0.2599, 0.0033], ["In", 0.2801, 0.9793, 0.0027], ["In", 0.0243, 0.7606, 0.9984], ["In", 0.2502, 0.4818, 0.009], ["In", 0.5108, 0.2306, 0.0028], ["In", 0.7944, 0.9544, 0.003], ["In", 0.4856, 0.7766, 0.999], ["In", 0.7736, 0.4787, 0.0012], ["O", 0.7008, 0.3989, 0.5468], ["O", 0.1464, 0.1202, 0.8193], ["O", 0.9277, 0.8802, 0.9766], ["O", 0.2523, 0.1823, 0.7187], ["Si", 0.1644, 0.1653, 0.9364], ["Si", 0.1964, 0.6223, 0.9394], ["O", 0.3697, 0.565, 0.8684], ["O", 0.0654, 0.1023, 0.5643], ["O", 0.912, 0.728, 0.5543], ["O", 0.7269, 0.7346, 0.8383], ["O", 0.0883, 0.5713, 0.5218], ["Si", 0.6822, 0.9382, 0.5953], ["Si", 0.519, 0.7937, 0.555], ["Si", 0.7285, 0.6111, 0.6376], ["O", 0.5814, 0.538, 0.4814], ["O", 0.1595, 0.5832, 0.6902], ["O", 0.5714, 0.1004, 0.4447], ["Si", 0.7273, 0.2216, 0.6898], ["Si", 0.2509, 0.6247, 0.86], ["Si", 0.2713, 0.7781, 0.7525], ["O", 0.3371, 0.1518, 0.4749], ["O", 0.4432, 0.2179, 0.9478], ["O", 0.9743, 0.6232, 0.728], ["Si", 0.3588, 0.3193, 0.9467], ["Sr", 0.9581, 0.1689, 0.8282], ["Si", 0.2545, 0.0496, 0.4696], ["O", 0.778, 0.0159, 0.9487], ["Sr", 0.4099, 0.1721, 0.6761], ["Si", 0.8034, 0.6959, 0.874], ["O", 0.3345, 0.6198, 0.9387], ["Si", 0.8253, 0.9569, 0.4787], ["O", 0.693, 0.3906, 0.7684], ["Si", 0.5546, 0.7786, 0.6386], ["O", 0.7739, 0.7035, 0.6079], ["O", 0.2446, 0.1442, 0.632], ["O", 0.8983, 0.3844, 0.9795], ["O", 0.3318, 0.1231, 0.8586], ["O", 0.7041, 0.8053, 0.7677], ["O", 0.318, 0.4566, 0.7146], ["O", 0.6712, 0.277, 0.6032], ["Si", 0.1322, 0.2323, 0.7125], ["O", 0.3566, 0.6803, 0.751], ["Si", 0.3867, 0.4496, 0.5902], ["Si", 0.9452, 0.107, 0.6656], ["O", 0.0828, 0.797, 0.8333], ["O", 0.2588, 0.851, 0.7916], ["O", 0.3983, 0.417, 0.919], ["Sr", 0.5076, 0.3667, 0.5122], ["O", 0.8072, 0.5991, 0.6709], ["Si", 0.6727, 0.1002, 0.9467], ["O", 0.6353, 0.8843, 0.6341], ["Sr", 0.8026, 0.4411, 0.8254], ["O", 0.1927, 0.7365, 0.4885], ["O", 0.5864, 0.6996, 0.5328], ["Sr", 0.2735, 0.6479, 0.5472], ["O", 0.1172, 0.2859, 0.5995], ["Si", 0.6418, 0.6509, 0.4941], ["O", 0.7119, 0.2436, 0.4767], ["O", 0.5626, 0.2205, 0.7935], ["O", 0.4734, 0.9957, 0.7122], ["O", 0.4631, 0.8057, 0.6711], ["Si", 0.3976, 0.9102, 0.691], ["Si", 0.4152, 0.5459, 0.9112], ["Sr", 0.4372, 0.0417, 0.5455], ["O", 0.7384, 0.5349, 0.9473], ["O", 0.8044, 0.9005, 0.5854], ["O", 0.9348, 0.2803, 0.5603], ["O", 0.1471, 0.732, 0.745], ["O", 0.9548, 0.9755, 0.8455], ["O", 0.4858, 0.1421, 0.6088], ["O", 0.8462, 0.3305, 0.8812], ["O", 0.3971, 0.8959, 0.9727], ["O", 0.3243, 0.9428, 0.452], ["O", 0.6238, 0.1734, 0.6638], ["O", 0.0011, 0.3922, 0.8059], ["O", 0.2462, 0.9851, 0.5837], ["Si", 0.6372, 0.133, 0.4809], ["Sr", 0.9008, 0.4562, 0.5241], ["O", 0.1071, 0.5956, 0.445], ["O", 0.9447, 0.9728, 0.6663], ["Si", 0.0256, 0.8753, 0.6527], ["O", 0.7034, 0.5002, 0.6135], ["O", 0.2324, 0.0647, 0.9541], ["O", 0.597, 0.0443, 0.915], ["O", 0.2283, 0.3442, 0.7982], ["Sr", 0.9395, 0.4638, 0.9208], ["O", 0.6733, 0.188, 0.7315], ["O", 0.6887, 0.0707, 0.5994], ["Sr", 0.6351, 0.9751, 0.755], ["O", 0.5964, 0.9067, 0.5618], ["O", 0.6565, 0.2353, 0.8626], ["Si", 0.6511, 0.405, 0.5882], ["Si", 0.8671, 0.7329, 0.5116], ["O", 0.8631, 0.5814, 0.8703], ["Si", 0.1875, 0.4627, 0.7104], ["O", 0.2366, 0.2767, 0.9338], ["Si", 0.6468, 0.1616, 0.8254], ["O", 0.4972, 0.7552, 0.5987], ["O", 0.8954, 0.7974, 0.8766], ["O", 0.9393, 0.0215, 0.4825], ["O", 0.7259, 0.0366, 0.4935], ["Si", 0.6094, 0.1671, 0.6182], ["O", 0.6078, 0.6643, 0.6519], ["O", 0.9516, 0.1559, 0.623], ["O", 0.3535, 0.5532, 0.6147], ["O", 0.9742, 0.8124, 0.617], ["O", 0.6081, 0.6967, 0.9718], ["Sr", 0.4074, 0.0349, 0.9168], ["O", 0.6321, 0.0331, 0.8243], ["O", 0.1541, 0.0894, 0.4444], ["O", 0.4081, 0.3808, 0.4531], ["Si", 0.7774, 0.7331, 0.7944], ["Sr", 0.0238, 0.6189, 0.7938], ["O", 0.1306, 0.1245, 0.8932], ["O", 0.6251, 0.1115, 0.9884], ["O", 0.1651, 0.6039, 0.8947], ["O", 0.8988, 0.7963, 0.8022], ["Sr", 0.7174, 0.9409, 0.8771], ["O", 0.3298, 0.3359, 0.6096], ["O", 0.8222, 0.9138, 0.4357], ["O", 0.1358, 0.944, 0.6429], ["O", 0.5183, 0.4166, 0.5895], ["O", 0.0457, 0.1805, 0.9555], ["Si", 0.21, 0.8412, 0.8344], ["O", 0.2117, 0.9496, 0.8597], ["Si", 0.9594, 0.8491, 0.8386], ["O", 0.2652, 0.1798, 0.5598], ["Sr", 0.374, 0.6121, 0.6783], ["O", 0.6368, 0.7361, 0.4603], ["Si", 0.2421, 0.2439, 0.5999], ["O", 0.1538, 0.5155, 0.9618], ["O", 0.7754, 0.6343, 0.5058], ["O", 0.758, 0.2008, 0.7992], ["O", 0.8094, 0.6078, 0.7858], ["O", 0.1302, 0.4706, 0.7523], ["O", 0.7566, 0.3441, 0.6869], ["O", 0.3007, 0.8603, 0.7168], ["Sr", 0.8167, 0.501, 0.7236], ["Si", 0.0891, 0.6493, 0.4859], ["Si", 0.108, 0.3638, 0.7813], ["O", 0.2817, 0.7549, 0.8582], ["Si", 0.8672, 0.7841, 0.5924], ["O", 0.8279, 0.135, 0.6842], ["O", 0.5697, 0.16, 0.519], ["O", 0.1402, 0.7305, 0.9562], ["Si", 0.1879, 0.0694, 0.5528], ["Si", 0.6725, 0.2644, 0.769], ["O", 0.4068, 0.8286, 0.5373], ["Sr", 0.962, 0.004, 0.9221], ["Si", 0.6502, 0.6293, 0.9367], ["O", 0.3442, 0.9739, 0.6541], ["Sr", 0.3104, 0.174, 0.7882], ["O", 0.8292, 0.1161, 0.8799], ["O", 0.7193, 0.2217, 0.9331], ["Sr", 0.34, 0.5069, 0.7833], ["O", 0.8941, 0.4056, 0.4567], ["O", 0.2031, 0.5863, 0.8211], ["O", 0.2155, 0.0162, 0.5131], ["O", 0.3561, 0.4645, 0.5468], ["Sr", 0.7679, 0.1943, 0.545], ["O", 0.3601, 0.3656, 0.9893], ["O", 0.5426, 0.5807, 0.9138], ["O", 0.1376, 0.353, 0.6907], ["O", 0.9677, 0.712, 0.4835], ["Si", 0.0764, 0.6782, 0.7098], ["Si", 0.2401, 0.0091, 0.6288], ["O", 0.8113, 0.8498, 0.5057], ["Si", 0.0125, 0.211, 0.5867], ["O", 0.7184, 0.7143, 0.9086], ["Si", 0.7675, 0.2286, 0.8907], ["Si", 0.2072, 0.0845, 0.8569], ["O", 0.0474, 0.1542, 0.6894], ["O", 0.0584, 0.7805, 0.6815], ["O", 0.0745, 0.2594, 0.7534]]}, "structure_after_r2scan": {"lattice_angstrom": [[12.219, 0.0, 0.0], [0.0, 12.219, 0.0], [0.0, 0.0, 35.709]], "sites_fractional": [["In", 0.9939, 0.0152, 0.4313], ["In", 0.3029, 0.2677, 0.4303], ["In", 0.993, 0.4867, 0.4196], ["In", 0.2467, 0.7798, 0.4332], ["In", 0.4667, 0.0008, 0.4159], ["In", 0.7873, 0.2943, 0.4288], ["In", 0.4989, 0.5016, 0.4294], ["In", 0.7395, 0.7663, 0.418], ["As", 0.1383, 0.363, 0.3879], ["As", 0.3611, 0.1375, 0.3753], ["As", 0.1087, 0.876, 0.3873], ["As", 0.3709, 0.6386, 0.3918], ["As", 0.6294, 0.3817, 0.3868], ["As", 0.8767, 0.1391, 0.3864], ["As", 0.6081, 0.8825, 0.3786], ["As", 0.8664, 0.6259, 0.3836], ["In", 0.0068, 0.2515, 0.3424], ["In", 0.2367, 0.9917, 0.3418], ["In", 0.9977, 0.7469, 0.3422], ["In", 0.2501, 0.5023, 0.3454], ["In", 0.5084, 0.2555, 0.3414], ["In", 0.753, 0.0078, 0.3432], ["In", 0.4925, 0.7429, 0.3411], ["In", 0.7473, 0.5, 0.3409], ["As", 0.125, 0.125, 0.2994], ["As", 0.375, 0.375, 0.2994], ["As", 0.125, 0.625, 0.2994], ["As", 0.375, 0.875, 0.2994], ["As", 0.625, 0.125, 0.2994], ["As", 0.875, 0.375, 0.2994], ["As", 0.625, 0.625, 0.2994], ["As", 0.875, 0.875, 0.2994], ["In", 0.0, 0.0, 0.2566], ["In", 0.25, 0.25, 0.2566], ["In", 0.0, 0.5, 0.2566], ["In", 0.25, 0.75, 0.2566], ["In", 0.5, 0.0, 0.2566], ["In", 0.75, 0.25, 0.2566], ["In", 0.5, 0.5, 0.2566], ["In", 0.75, 0.75, 0.2566], ["As", 0.125, 0.375, 0.2139], ["As", 0.375, 0.125, 0.2139], ["As", 0.125, 0.875, 0.2139], ["As", 0.375, 0.625, 0.2139], ["As", 0.625, 0.375, 0.2139], ["As", 0.875, 0.125, 0.2139], ["As", 0.625, 0.875, 0.2139], ["As", 0.875, 0.625, 0.2139], ["In", 0.0, 0.25, 0.1711], ["In", 0.25, 0.0, 0.1711], ["In", 0.0, 0.75, 0.1711], ["In", 0.25, 0.5, 0.1711], ["In", 0.5, 0.25, 0.1711], ["In", 0.75, 0.0, 0.1711], ["In", 0.5, 0.75, 0.1711], ["In", 0.75, 0.5, 0.1711], ["As", 0.125, 0.125, 0.1283], ["As", 0.375, 0.375, 0.1283], ["As", 0.125, 0.625, 0.1283], ["As", 0.375, 0.875, 0.1283], ["As", 0.625, 0.125, 0.1283], ["As", 0.875, 0.375, 0.1283], ["As", 0.625, 0.625, 0.1283], ["As", 0.875, 0.875, 0.1283], ["In", 0.0022, 0.0009, 0.0857], ["In", 0.2542, 0.2436, 0.0871], ["In", 0.9979, 0.5019, 0.0854], ["In", 0.2548, 0.745, 0.0865], ["In", 0.5083, 0.995, 0.0857], ["In", 0.7492, 0.2476, 0.0846], ["In", 0.5012, 0.5001, 0.0839], ["In", 0.7552, 0.743, 0.0845], ["As", 0.1138, 0.357, 0.048], ["As", 0.3756, 0.116, 0.0456], ["As", 0.1323, 0.8732, 0.0451], ["As", 0.3734, 0.6246, 0.0404], ["As", 0.6217, 0.3688, 0.04], ["As", 0.8702, 0.114, 0.0424], ["As", 0.6293, 0.8665, 0.0425], ["As", 0.8838, 0.625, 0.0381], ["In", 0.9774, 0.256, 0.0021], ["In", 0.2719, 0.9754, 0.0026], ["In", 0.0186, 0.757, 0.9978], ["In", 0.2462, 0.4745, 0.0098], ["In", 0.5061, 0.2225, 0.0014], ["In", 0.7866, 0.9513, 0.0014], ["In", 0.48, 0.773, 0.9986], ["In", 0.7674, 0.4757, 0.0007], ["O", 0.7139, 0.3859, 0.5466], ["O", 0.1391, 0.1028, 0.8177], ["O", 0.9219, 0.8769, 0.9759], ["O", 0.2575, 0.1649, 0.7177], ["Si", 0.1533, 0.1576, 0.9352], ["Si", 0.1868, 0.6113, 0.94], ["O", 0.3573, 0.5529, 0.8679], ["O", 0.077, 0.0861, 0.564], ["O", 0.9156, 0.7153, 0.5543], ["O", 0.7177, 0.7146, 0.8325], ["O", 0.0878, 0.5649, 0.518], ["Si", 0.6841, 0.9187, 0.5952], ["Si", 0.5229, 0.7731, 0.5548], ["Si", 0.7275, 0.5909, 0.637], ["O", 0.5861, 0.5231, 0.4817], ["O", 0.1785, 0.5679, 0.6916], ["O", 0.5671, 0.1073, 0.4427], ["Si", 0.7362, 0.2012, 0.687], ["Si", 0.2365, 0.6107, 0.861], ["Si", 0.2775, 0.7625, 0.7556], ["O", 0.332, 0.1509, 0.4729], ["O", 0.433, 0.2077, 0.9471], ["O", 0.9847, 0.6115, 0.7236], ["Si", 0.3491, 0.3095, 0.9462], ["Sr", 0.9534, 0.1562, 0.8273], ["Si", 0.2548, 0.0446, 0.4684], ["O", 0.7686, 0.0054, 0.9461], ["Sr", 0.4158, 0.1521, 0.6751], ["Si", 0.7902, 0.6796, 0.8694], ["O", 0.3248, 0.6084, 0.9381], ["Si", 0.8166, 0.9476, 0.4803], ["O", 0.6937, 0.3781, 0.7627], ["Si", 0.554, 0.7602, 0.6382], ["O", 0.7717, 0.6791, 0.6056], ["O", 0.2494, 0.1244, 0.6314], ["O", 0.8888, 0.3786, 0.9785], ["O", 0.3231, 0.1071, 0.8576], ["O", 0.699, 0.7834, 0.7619], ["O", 0.3273, 0.4373, 0.7214], ["O", 0.6767, 0.2563, 0.6004], ["Si", 0.1392, 0.2186, 0.7112], ["O", 0.3639, 0.6655, 0.7571], ["Si", 0.3971, 0.4329, 0.5951], ["Si", 0.9539, 0.0877, 0.6647], ["O", 0.0728, 0.7848, 0.831], ["O", 0.2577, 0.8375, 0.7938], ["O", 0.3876, 0.4049, 0.9174], ["Sr", 0.4991, 0.3573, 0.513], ["O", 0.8099, 0.5802, 0.6694], ["Si", 0.6626, 0.0883, 0.9435], ["O", 0.6343, 0.8664, 0.6338], ["Sr", 0.7987, 0.4253, 0.8215], ["O", 0.1927, 0.732, 0.4863], ["O", 0.593, 0.679, 0.5339], ["Sr", 0.2735, 0.6404, 0.5424], ["O", 0.1237, 0.2691, 0.6002], ["Si", 0.647, 0.6355, 0.4943], ["O", 0.7223, 0.2267, 0.4766], ["O", 0.5631, 0.2091, 0.7889], ["O", 0.4788, 0.9801, 0.7098], ["O", 0.4637, 0.7865, 0.6713], ["Si", 0.4003, 0.8915, 0.6913], ["Si", 0.4042, 0.534, 0.9107], ["Sr", 0.4461, 0.0225, 0.5432], ["O", 0.7291, 0.5313, 0.9466], ["O", 0.8074, 0.8802, 0.5877], ["O", 0.9427, 0.262, 0.56], ["O", 0.1551, 0.7157, 0.7459], ["O", 0.9417, 0.9611, 0.8431], ["O", 0.4902, 0.1203, 0.6078], ["O", 0.8361, 0.3187, 0.8786], ["O", 0.3894, 0.8921, 0.9728], ["O", 0.3273, 0.9406, 0.4505], ["O", 0.6313, 0.1554, 0.6614], ["O", 0.9946, 0.3743, 0.803], ["O", 0.263, 0.9719, 0.5816], ["Si", 0.6342, 0.1266, 0.4798], ["Sr", 0.9069, 0.4433, 0.5234], ["O", 0.1022, 0.5963, 0.4418], ["O", 0.9593, 0.9537, 0.6677], ["Si", 0.0344, 0.855, 0.6517], ["O", 0.6961, 0.4784, 0.6152], ["O", 0.2187, 0.0561, 0.9533], ["O", 0.5882, 0.0314, 0.9116], ["O", 0.2226, 0.3288, 0.7997], ["Sr", 0.9249, 0.4533, 0.919], ["O", 0.6792, 0.1713, 0.7285], ["O", 0.6925, 0.0512, 0.5972], ["Sr", 0.6389, 0.9576, 0.751], ["O", 0.6, 0.8859, 0.5614], ["O", 0.648, 0.2231, 0.8587], ["Si", 0.6563, 0.385, 0.5866], ["Si", 0.8688, 0.725, 0.5118], ["O", 0.8493, 0.5645, 0.8673], ["Si", 0.1993, 0.4476, 0.7123], ["O", 0.2266, 0.2681, 0.9335], ["Si", 0.6453, 0.1501, 0.8213], ["O", 0.4974, 0.7362, 0.5983], ["O", 0.8825, 0.7801, 0.8723], ["O", 0.9224, 0.0245, 0.4855], ["O", 0.7067, 0.0168, 0.492], ["Si", 0.6143, 0.1478, 0.616], ["O", 0.6103, 0.6483, 0.6525], ["O", 0.9595, 0.134, 0.6219], ["O", 0.3897, 0.5204, 0.6274], ["O", 0.9697, 0.7838, 0.6206], ["O", 0.5976, 0.6985, 0.9673], ["Sr", 0.3985, 0.0257, 0.9171], ["O", 0.6337, 0.0212, 0.8194], ["O", 0.146, 0.0761, 0.4466], ["O", 0.4022, 0.383, 0.4539], ["Si", 0.7727, 0.7145, 0.7894], ["Sr", 0.0201, 0.6075, 0.7905], ["O", 0.1215, 0.1165, 0.8917], ["O", 0.6146, 0.0996, 0.9852], ["O", 0.1525, 0.5875, 0.8958], ["O", 0.8908, 0.7825, 0.7984], ["Sr", 0.7103, 0.9286, 0.8742], ["O", 0.3377, 0.3163, 0.612], ["O", 0.8258, 0.9023, 0.4377], ["O", 0.1372, 0.9228, 0.6346], ["O", 0.523, 0.3892, 0.5848], ["O", 0.0335, 0.1756, 0.9533], ["Si", 0.1996, 0.828, 0.8352], ["O", 0.1979, 0.9362, 0.8607], ["Si", 0.9483, 0.835, 0.8355], ["O", 0.2741, 0.169, 0.5597], ["Sr", 0.4088, 0.5865, 0.688], ["O", 0.6378, 0.723, 0.4612], ["Si", 0.2489, 0.2276, 0.6005], ["O", 0.1461, 0.5069, 0.9637], ["O", 0.7814, 0.6231, 0.5051], ["O", 0.758, 0.1931, 0.7967], ["O", 0.8112, 0.5906, 0.7811], ["O", 0.1299, 0.4556, 0.7521], ["O", 0.7712, 0.3224, 0.6839], ["O", 0.3107, 0.8439, 0.7202], ["Sr", 0.8361, 0.4773, 0.7202], ["Si", 0.0877, 0.647, 0.483], ["Si", 0.1058, 0.3485, 0.7804], ["O", 0.2659, 0.7409, 0.8604], ["Si", 0.8672, 0.7622, 0.5933], ["O", 0.8343, 0.1115, 0.6823], ["O", 0.567, 0.1563, 0.5177], ["O", 0.1326, 0.7219, 0.9555], ["Si", 0.2, 0.0574, 0.5521], ["Si", 0.6741, 0.252, 0.7648], ["O", 0.412, 0.8069, 0.5357], ["Sr", 0.9541, 0.9967, 0.9209], ["Si", 0.6392, 0.6223, 0.9344], ["O", 0.3412, 0.9519, 0.655], ["Sr", 0.3043, 0.158, 0.7875], ["O", 0.8193, 0.1046, 0.8774], ["O", 0.7066, 0.2105, 0.9298], ["Sr", 0.3394, 0.4903, 0.7901], ["O", 0.8943, 0.3992, 0.4565], ["O", 0.1907, 0.5719, 0.8219], ["O", 0.228, 0.0055, 0.5125], ["O", 0.3516, 0.463, 0.5541], ["Sr", 0.7769, 0.1778, 0.5424], ["O", 0.3534, 0.3583, 0.9884], ["O", 0.5317, 0.5672, 0.9131], ["O", 0.1506, 0.3401, 0.6905], ["O", 0.9687, 0.7139, 0.4829], ["Si", 0.093, 0.6634, 0.7087], ["Si", 0.2459, 0.99, 0.6267], ["O", 0.8089, 0.8411, 0.508], ["Si", 0.0207, 0.193, 0.5863], ["O", 0.7035, 0.7013, 0.9032], ["Si", 0.757, 0.2171, 0.8878], ["Si", 0.198, 0.0707, 0.856], ["O", 0.0538, 0.1418, 0.6879], ["O", 0.0846, 0.7666, 0.68], ["O", 0.079, 0.2446, 0.7516]]}, "definitions": "The barrier for holes is the channel's valence edge less the insulator's, and that for electrons is the insulator's conduction edge less the channel's. By our own rule, the glass's valence edge passes over one filled level for every 20 anions, which in oxides usually puts it 0.2 to 0.7 eV under the highest, and with nitrogen can put it further. Its conduction edge passes over up to as many empty levels that are spread over fewer than ten atoms.", "run_times": ["r²SCAN and HSE06 on the channel's crystal in our DFT code (8 atoms): 52 s on 16 vCPUs (AMD EPYC).", "melt, quench and vibrations of the glass with PET-MAD, 6 runs (108 atoms): 1,005 to 2,732 s each on 4 vCPUs (AMD EPYC, Intel Xeon).", "r²SCAN relaxation of the glass in our DFT code, 6 runs (108 atoms): 101 to 425 s each on 16 vCPUs (AMD EPYC, Intel Xeon).", "levels of the glass in our DFT code, once with HSE06 and twice with dielectric-dependent PBE0, 6 runs (108 atoms): 180 to 678 s each on 16 vCPUs (AMD EPYC, Intel Xeon).", "melt and quench of the insulator on the channel with PET-MAD, 10 runs (262 atoms): 1,154 to 1,690 s each on 16 vCPUs (AMD EPYC).", "r²SCAN relaxation of the stack in our DFT code, 10 runs (262 atoms): 477 to 724 s each on 16 vCPUs (Intel Xeon)."]}